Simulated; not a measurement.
{"formula": "Ca2GaN", "space_group": "Cmcm", "property": "Bader charges", "method": {"name": "r²SCAN, with Bader's analysis of the density", "program": "our DFT code", "known_error": "In our tests on over 100 crystals, our DFT code's and VASP's mean charges of an element differed by 0.01 e in the median, and by about 0.3 e at most, in perchlorates, where our DFT code's match a calculation with all the electrons."}, "notes": ["A Bader charge is not an oxidation state: in a salt it's usually smaller, and in an alloy it also counts how the atoms share the space.", "Our own script averages the atoms' charges, and gives any maximum of the density on a bond between two like atoms of a non-metal or metalloid to those atoms.", "Electrons between the atoms, as in an electride, count as an atom's unless the density has a maximum there."], "values": {"mean_charges_e": {"Ca": 1.37, "Ga": -0.75, "N": -2.0}, "mean_basin_volumes_Å3": {"Ca": 14.3, "Ga": 32.5, "N": 20.2}}, "structure": {"cell": {"a": 3.495, "b": 19.586, "c": 4.751}, "sites": [["Ca", "4c", 0, 0.1142, 0.25], ["Ca", "4c", 0, 0.2819, 0.25], ["Ga", "4c", 0, 0.4686, 0.25], ["N", "4c", 0, 0.6957, 0.25]], "relaxed_in": "r²SCAN", "starting_structure": "a calculated one, made by putting other elements into a structure from the Materials Project or the Crystallography Open Database and relaxing it with the learned potential PET-OMat"}, "ground_state": {"method": "r²SCAN", "program": "our DFT code", "energy_above_hull_meV_per_atom": 56, "magnetic_order": "none"}, "run_times": {"this_property": ["Our DFT code, r²SCAN single point with Bader charges (8 atoms, 560 k-points): 21 s on 4 vCPUs (AMD EPYC)."]}}